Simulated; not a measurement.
{"formula": "Na2CuNiF6", "space_group": "P2_1/c", "property": "orbital make-up of the electronic states", "method": {"name": "r²SCAN+U (U = 3 eV on Cu and 2.4 eV on Ni), with Löwdin's projections of the states", "program": "our DFT code", "known_error": "In our tests on eleven compounds of Cr to Ni, VASP's U, which acts on other orbitals than our DFT code's, gave the d states 1 to 9 points more of the valence edge, in one made the lowest empty state another band's, and moved the d states' centre up by up to 0.4 eV and the anion's p down by up to 0.6 in the five where those were compared, while another choice of orbitals often changes a share by 10 to 60% of itself."}, "notes": ["Our DFT code projects the states on free atoms' orbitals, made orthogonal by Löwdin's method, and our own script averages over energy, so counts and shares are approximate.", "A shell's centre is the mean energy of the middle 80% of its filled states, over all its element's atoms, and its marks are the means around their 10% and 90% points. Its count includes its share of the bonds, so a formally empty shell has one too.", "What a shell has below the lowest energy that is counted, as in the 2s bands of N, O and F, is left out, so its count can be short.", "Energies are from the valence-band top, and states are counted down to −12 eV. A shell may have gaps between its marks, so its centre is a mean and needn't be a level. Weight in a distant band can pull a mark far out, and the centre too.", "The U lowers the filled states of the shell that it acts on and raises the empty ones, so these figures depend on its size.", "The shares of the highest filled and the lowest empty state are means over any states that are degenerate with them. Those within 0.3 eV can differ, since a flatter band nearby can outweigh that state.", "The rest of the states lies in shells that aren't named, such as most elements' outer s, or in no orbital, as between the atoms. Most metals' empty p shells aren't projected on, so their neighbours' counts and shares take in part of that weight.", "The remaining notes are on the crystal's structure and ground state.", "In our tests on five chlorides and bromides, the gap in r²SCAN with a U was up to 1.5 eV too narrow. We have tested no fluoride, whose gap may be several eV too narrow.", "r²SCAN+U can choose the wrong magnetic order, or give one to a crystal that really has none.", "Where Cu is beyond divalent, the gap and the moments can be false: r²SCAN with a U gave both to LaCuO₃, whose films are paramagnetic metals (Wang et al., arXiv:2504.07369, 2025)."], "caution": "The crystal's structure or ground state is in some doubt; see the notes after the results.", "values": {"filled_shells": {"Cu 3d": {"electrons_per_atom": 9.1, "centre_eV": -3.07, "lower_mark_eV": -5.5, "upper_mark_eV": -1.0}, "Ni 3d": {"electrons_per_atom": 8.1, "centre_eV": -1.91, "lower_mark_eV": -4.9, "upper_mark_eV": -0.5}, "F 2p": {"electrons_per_atom": 5.8, "centre_eV": -3.15, "lower_mark_eV": -5.1, "upper_mark_eV": -1.4}}, "shares_within_0.3_eV_of_the_valence_band_top_percent": {"F 2p": 42, "Cu 3d": 31, "Ni 3d": 25, "the rest": 2}, "shares_within_0.3_eV_of_the_conduction_band_bottom_percent": {"Cu 3d": 78, "F 2p": 18, "Ni 3d": 1, "the rest": 3}, "shares_of_the_highest_filled_state_percent": {"F 2p": 45, "Ni 3d": 29, "Cu 3d": 24, "the rest": 2}, "shares_of_the_lowest_empty_state_percent": {"Cu 3d": 78, "F 2p": 16, "Ni 3d": 1, "the rest": 4}}, "structure": {"cell": {"a": 5.244, "b": 5.446, "c": 9.496, "beta": 122.46}, "sites": [["Na", "4e", 0.2246, 0.0583, 0.7453], ["Cu", "2a", 0, 0, 0], ["Ni", "2d", 0.5, 0, 0.5], ["F", "4e", 0.1396, 0.2086, 0.4472], ["F", "4e", 0.2342, 0.6995, 0.4389], ["F", "4e", 0.3736, 0.0408, 0.2653]], "relaxed_in": "r²SCAN+U (U = 3 eV on Cu and 2.4 eV on Ni)", "starting_structure": "a calculated one from the Alexandria database"}, "ground_state": {"method": "r²SCAN+U", "program": "our DFT code", "energy_above_hull_meV_per_atom": 7, "magnetic_order": "antiferromagnetic"}, "notes_on_the_results": {"notes": ["The remaining notes are on the crystal's structure and ground state.", "In rougher runs, whose k-points may differ, another magnetic order lies only 1.2 meV per Cu or Ni atom above the one that is given, and has a gap in r²SCAN+U that is about 0.4 eV narrower.", "The electrons with a U may settle in several states, and this is the lowest that a search found in this cell."]}, "run_times": {"this_property": ["Our DFT code, r²SCAN+U single point with density of states (20 atoms, 75 k-points, 770-point k-mesh for the density of states, spin-polarised): 83 s on 16 vCPUs (AMD EPYC)."]}}